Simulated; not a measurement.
{"property": "core-level binding energies and their shifts (XPS)", "surface": "bare Pt(111)", "species": "Mo(CO)6 (hexacarbonylmolybdenum), after a reaction on the surface. It is split into C5MoO5 (bonded to the surface's Pt) and CO (bonded to the surface's Pt). Within the adsorbate 2 Mo–C bonds opened and 1 Mo–O bond formed.", "structure_from": "r²SCAN+rVV10 in our DFT code relaxed it, after a search with a learned potential. That search was for the whole adsorbate and met this product on the way, so other products may lie lower, and the barrier to it wasn't calculated. In that functional it lies at -4.21 eV from the clean slab and the free adsorbate.", "series": ["Core levels of the products of the adsorption of compounds of Mo on bare Pt(111), changing the ligands", "Core levels of the products of the adsorption of Mo(CO)6 on the close-packed faces of bare metals, changing the metal"], "slab": "The slab was cut from the bulk crystal, with 4 atomic layers. The lowest 2 are held at the bulk's places. Here its cell has 64 Pt, Mo, 6 C and 6 O in all, on 1.07 nm², which makes 0.94 of the added species per nm².", "definition": "A binding energy is the energy that takes one electron out of that atom's core shell, with the other electrons relaxed and the nuclei held, as in the main line of an X-ray photoelectron spectrum (XPS). It counts from the Fermi level. For a shift from a gas, the clean face's work function is added. A shift is this line less the other, so that a positive one is a higher binding energy. Its initial-state part is the change in the depth of the shell's Kohn–Sham level without a hole, and its final-state part is the rest, which is negative where the hole is better screened. Satellites, multiplets and vibrations are left out.", "method": "Plane-wave PAW DFT in VASP 6.6.1, in r²SCAN, RPBE and PBEsol, all on that one structure, with a cutoff of 450 eV, real-space projectors, Gaussian smearing of 0.15 eV, a Γ-centred 3×3 mesh, and the Coulomb kernel cut off across the vacuum. The PAW files are Pt, Mo_sv, C and O. Each energy is the difference of two self-consistent total energies, with and without the hole (ΔSCF). The hole is spherical and has no spin, and the rest of the core is frozen. The runs have no spin. The electron goes to the Fermi level. Our own classical correction, for a charge and its mirror image with the calculated dipole, takes out the repulsion of the hole's periodic images. Charges are Bader's, from critic2, and count the hole's own. They're only a rough guide to a shift, since a hole makes its atom's basin swell, and the border between two atoms of one element moves easily. So a species' gain of Bader electrons overstates what the hole draws from the slab, most of all where its atom is bonded to the surface. A bond here is a distance within about 0.4 Å of the sum of two covalent radii.", "scale": "The calculation gives only differences, so each functional is made to match one measured line of each element, which no shift depends on: Mo 3d5/2 at 227.9 eV from the Fermi level in molybdenum (as given by the X-Ray Data Booklet); C 1s at 290.84 eV in CH4 gas (as given by Wang and Chong, 2025); O 1s at 539.9 eV in H2O gas (as given by Ozaki et al., 2016); Pt 4f7/2 at 71.07 eV from the Fermi level in platinum (as given by NIST Technical Note 1289).", "known_errors": "Our lab check was on faces of metals, clean and with atoms or small molecules. r²SCAN missed 19 measured shifts of the substrate's own top atoms by 0.07 eV on average, or 20% of their mean size (RPBE by 0.06 eV and PBEsol by 0.06 eV), and by 0.1 at most, and had the right sign in 15 of the 15 of 0.2 eV or more. It missed 34 binding energies by 0.20 eV on average, or 0.05% (RPBE by 0.26 eV and PBEsol by 0.27 eV), and by 0.7 at most. In a change of those from one species or surface to another it missed by 0.29 eV, or 23% of the changes' mean size. That met our own marks. It had no case like this one, with such a species on this sort of substrate, so these values' errors may be larger. A transition metal's own line in a compound is less sure: r²SCAN missed 6 measured shifts of Ti, Cr, Fe and Co between gases by 0.45 eV on average, or 18% (HSE06 by 0.30 eV). The scale of Mo is set in a metallic crystal, and carries over to other materials less well. On such scales r²SCAN's binding energies of gases were off from measurements by -0.1 to +0.1 eV for Sn, -1.2 to -0.3 eV for Ti, -1.1 to -0.3 eV for Cr, +0.3 to +0.4 eV for Fe and +0.2 to +0.9 eV for Co (at most 0.3%), and no other element was tested. A distance between such a line and another element's has that error too, and shifts between like compounds should be surer. On the molecules by which we chose the PAW files, r²SCAN's shifts differed on average from those of all-electron PySCF, whose whole core relaxes, by 0.17 eV for Mo (3%; 4 molecules; 0.04 eV in the final-state part alone), 0.05 eV for C (1%; 10 molecules; 0.03 eV in the final-state part alone), 0.03 eV for O (2%; 8 molecules; 0.05 eV in the final-state part alone) and 0.03 eV for Pt (2%; 3 molecules; 0.05 eV in the final-state part alone). In tests on Al, Cu or Ru, a line moved by 0.02 eV on average and 0.07 at most with the holes twice as far apart, at the same coverage (6 holes, in PBEsol); by 0.01 eV on average and 0.02 at most with a finer k-mesh (6 holes, in PBEsol); by 0.04 eV on average and 0.14 at most with a cutoff of 600 eV and exact projectors (6 holes, in r²SCAN). At the top of a tall species the holes' distance moved one by 0.11 eV. No thicker slab of a metal was tested. No shift of a surface species from a free molecule was checked against measurements, and such a one also has the error of the face's vacuum level. The lines are for this coverage, and include the field of the species in the other cells. In three PBEsol tests outside metals, a quarter of the coverage moved a line by 0.14 to 0.37 eV, or 14 to 27% of the species' change to the vacuum level. A line also depends on its structure: bonds 0.02 Å shorter moved one molecule's Hf 4f by 0.22 eV.", "substrate": {"about": "Its own lines are of a hole in a supercell of 64 atoms of the bulk crystal, at the slab's calculated lattice. The scales' crystals have lattices of their own, so even a pure metal's line can differ a little from the one that sets its scale.", "binding_energy_eV": {"Pt 4f7/2": {"r²SCAN": 71.06, "RPBE": 71.06, "PBEsol": 71.06}}, "clean_face's_work_function_eV": {"r²SCAN": 5.79, "RPBE": 5.53, "PBEsol": 5.84}, "work_function_with_the_species_in_r²SCAN_eV": 5.85}, "lines": [{"line": "Mo 3d5/2", "atom": "Mo1", "which_is": "Mo in C5MoO5, bonded to 4 C and O, and to 2 Pt of the surface", "atoms_like_it_with_itself": 1, "bond_lengths_ang": {"C": [1.99, 2.06, 2.12, 2.14], "O": [2.36], "surface Pt": [2.62, 2.63]}, "height_over_the_clean_face's_outermost_heavy_atom_ang": 2.1, "binding_energy_eV": {"r²SCAN": 227.72, "RPBE": 227.72, "PBEsol": 227.69}, "shifts": [{"from": "free Mo(CO)6's Mo bonded to 6 C", "eV": {"r²SCAN": -1.34, "RPBE": -1.46, "PBEsol": -1.27}, "initial-state_part_in_r²SCAN_eV": 1.44, "final-state_part_in_r²SCAN_eV": -2.78}], "in_r²SCAN": {"bader_charge_without_and_with_the_hole_e": [1.46, 1.06], "species'_gain_of_bader_electrons_with_the_hole": 1.06, "correction_for_the_hole's_images_already_included_eV": 0.0}}, {"line": "C 1s", "atom": "C2", "which_is": "C in C5MoO5, bonded to O, and to 3 Pt of the surface", "atoms_like_it_with_itself": 1, "bond_lengths_ang": {"O": [1.23], "surface Pt": [2.04, 2.05, 2.1]}, "height_over_the_clean_face's_outermost_heavy_atom_ang": 1.3, "binding_energy_eV": {"r²SCAN": 285.77, "RPBE": 285.73, "PBEsol": 285.91}, "shifts": [{"from": "free Mo(CO)6's C bonded to O and Mo", "eV": {"r²SCAN": -1.85, "RPBE": -1.8, "PBEsol": -1.65}, "initial-state_part_in_r²SCAN_eV": 1.22, "final-state_part_in_r²SCAN_eV": -3.07}], "in_r²SCAN": {"bader_charge_without_and_with_the_hole_e": [0.76, -0.02], "species'_gain_of_bader_electrons_with_the_hole": 1.27, "correction_for_the_hole's_images_already_included_eV": 0.0}}, {"line": "O 1s", "atom": "O3", "which_is": "O in C5MoO5, bonded to C and Mo", "atoms_like_it_with_itself": 1, "bond_lengths_ang": {"C": [1.23], "Mo": [2.36]}, "height_over_the_clean_face's_outermost_heavy_atom_ang": 2.5, "binding_energy_eV": {"r²SCAN": 530.82, "RPBE": 530.83, "PBEsol": 530.97}, "shifts": [{"from": "free Mo(CO)6's O bonded to C", "eV": {"r²SCAN": -3.18, "RPBE": -3.21, "PBEsol": -2.99}, "initial-state_part_in_r²SCAN_eV": -0.39, "final-state_part_in_r²SCAN_eV": -2.79}], "in_r²SCAN": {"bader_charge_without_and_with_the_hole_e": [-1.15, -0.74], "species'_gain_of_bader_electrons_with_the_hole": 0.96, "correction_for_the_hole's_images_already_included_eV": 0.0}}, {"line": "C 1s", "atom": "C4", "which_is": "C in CO, bonded to O, and to Pt of the surface", "atoms_like_it_with_itself": 1, "bond_lengths_ang": {"O": [1.14], "surface Pt": [1.84]}, "height_over_the_clean_face's_outermost_heavy_atom_ang": 2.0, "binding_energy_eV": {"r²SCAN": 286.64, "RPBE": 286.43, "PBEsol": 286.63}, "shifts": [{"from": "free Mo(CO)6's C bonded to O and Mo", "eV": {"r²SCAN": -0.97, "RPBE": -1.09, "PBEsol": -0.93}, "initial-state_part_in_r²SCAN_eV": 1.36, "final-state_part_in_r²SCAN_eV": -2.33}], "in_r²SCAN": {"bader_charge_without_and_with_the_hole_e": [1.13, 0.42], "species'_gain_of_bader_electrons_with_the_hole": 1.13, "correction_for_the_hole's_images_already_included_eV": 0.0}}, {"line": "C 1s", "atom": "C5", "which_is": "C in C5MoO5, bonded to O and Mo, and to Pt of the surface", "atoms_like_it_with_itself": 3, "bond_lengths_ang": {"O": [1.16], "Mo": [1.99], "surface Pt": [2.35]}, "height_over_the_clean_face's_outermost_heavy_atom_ang": 2.4, "binding_energy_eV": {"r²SCAN": 285.31, "RPBE": 285.2, "PBEsol": 285.4}, "shifts": [{"from": "free Mo(CO)6's C bonded to O and Mo", "eV": {"r²SCAN": -2.3, "RPBE": -2.32, "PBEsol": -2.17}, "initial-state_part_in_r²SCAN_eV": 0.33, "final-state_part_in_r²SCAN_eV": -2.63}], "in_r²SCAN": {"bader_charge_without_and_with_the_hole_e": [0.82, 0.16], "species'_gain_of_bader_electrons_with_the_hole": 0.95, "correction_for_the_hole's_images_already_included_eV": 0.0}}, {"line": "O 1s", "atom": "O6", "which_is": "O in C5MoO5, bonded to C", "atoms_like_it_with_itself": 3, "bond_lengths_ang": {"C": [1.16]}, "height_over_the_clean_face's_outermost_heavy_atom_ang": 3.1, "binding_energy_eV": {"r²SCAN": 530.99, "RPBE": 530.99, "PBEsol": 531.06}, "shifts": [{"from": "free Mo(CO)6's O bonded to C", "eV": {"r²SCAN": -3.01, "RPBE": -3.05, "PBEsol": -2.9}, "initial-state_part_in_r²SCAN_eV": -0.46, "final-state_part_in_r²SCAN_eV": -2.55}], "in_r²SCAN": {"bader_charge_without_and_with_the_hole_e": [-1.12, -0.73], "species'_gain_of_bader_electrons_with_the_hole": 0.85, "range_of_the_like_atoms'_initial-state_shifts_from_this_one_eV": [-0.04, 0.02], "correction_for_the_hole's_images_already_included_eV": -0.01}}, {"line": "O 1s", "atom": "O7", "which_is": "O in C5MoO5, bonded to C", "atoms_like_it_with_itself": 1, "bond_lengths_ang": {"C": [1.13]}, "height_over_the_clean_face's_outermost_heavy_atom_ang": 5.3, "doubt": "The hole draws much of an electron from the slab, although it lies over 4 Å above the surface. That state may be weak in a spectrum, whose main line would then lie higher.", "binding_energy_eV": {"r²SCAN": 532.63, "RPBE": 532.55, "PBEsol": 532.62}, "shifts": [{"from": "free Mo(CO)6's O bonded to C", "eV": {"r²SCAN": -1.37, "RPBE": -1.48, "PBEsol": -1.34}, "initial-state_part_in_r²SCAN_eV": 0.96, "final-state_part_in_r²SCAN_eV": -2.33}], "in_r²SCAN": {"bader_charge_without_and_with_the_hole_e": [-1.08, -0.69], "species'_gain_of_bader_electrons_with_the_hole": 0.95, "correction_for_the_hole's_images_already_included_eV": -0.03}}, {"line": "C 1s", "atom": "C8", "which_is": "C in C5MoO5, bonded to O and Mo", "atoms_like_it_with_itself": 1, "bond_lengths_ang": {"O": [1.13], "Mo": [2.06]}, "height_over_the_clean_face's_outermost_heavy_atom_ang": 4.2, "doubt": "The hole draws much of an electron from the slab, although it lies over 4 Å above the surface. That state may be weak in a spectrum, whose main line would then lie higher.", "binding_energy_eV": {"r²SCAN": 285.82, "RPBE": 285.64, "PBEsol": 285.85}, "shifts": [{"from": "free Mo(CO)6's C bonded to O and Mo", "eV": {"r²SCAN": -1.79, "RPBE": -1.89, "PBEsol": -1.72}, "initial-state_part_in_r²SCAN_eV": 0.89, "final-state_part_in_r²SCAN_eV": -2.68}], "in_r²SCAN": {"bader_charge_without_and_with_the_hole_e": [1.01, 0.36], "species'_gain_of_bader_electrons_with_the_hole": 0.97, "correction_for_the_hole's_images_already_included_eV": 0.0}}, {"line": "O 1s", "atom": "O9", "which_is": "O in CO, bonded to C", "atoms_like_it_with_itself": 1, "bond_lengths_ang": {"C": [1.14]}, "height_over_the_clean_face's_outermost_heavy_atom_ang": 3.1, "binding_energy_eV": {"r²SCAN": 532.55, "RPBE": 532.5, "PBEsol": 532.56}, "shifts": [{"from": "free Mo(CO)6's O bonded to C", "eV": {"r²SCAN": -1.44, "RPBE": -1.54, "PBEsol": -1.39}, "initial-state_part_in_r²SCAN_eV": 0.62, "final-state_part_in_r²SCAN_eV": -2.06}], "in_r²SCAN": {"bader_charge_without_and_with_the_hole_e": [-1.1, -0.69], "species'_gain_of_bader_electrons_with_the_hole": 0.96, "correction_for_the_hole's_images_already_included_eV": -0.01}}, {"line": "Pt 4f7/2", "atom": "Pt10", "which_is": "surface Pt bonded to 9 Pt, and to C and Mo of the species", "atoms_like_it_with_itself": 2, "bond_lengths_ang": {"Pt": "2.69 to 2.99", "species C": [2.35], "species Mo": [2.63]}, "height_over_the_clean_face's_outermost_heavy_atom_ang": 0.1, "binding_energy_eV": {"r²SCAN": 71.38, "RPBE": 71.32, "PBEsol": 71.31}, "shifts": [{"from": "the substrate's own line", "eV": {"r²SCAN": 0.32, "RPBE": 0.26, "PBEsol": 0.25}, "initial-state_part_in_r²SCAN_eV": 0.13, "final-state_part_in_r²SCAN_eV": 0.19}], "in_r²SCAN": {"bader_charge_without_and_with_the_hole_e": [-0.1, -0.04], "correction_for_the_hole's_images_already_included_eV": 0.0}}, {"line": "Pt 4f7/2", "atom": "Pt11", "which_is": "surface Pt bonded to 9 Pt, and to C of the species", "atoms_like_it_with_itself": 4, "bond_lengths_ang": {"Pt": "2.73 to 2.96", "species C": [2.05]}, "height_over_the_clean_face's_outermost_heavy_atom_ang": 0.2, "binding_energy_eV": {"r²SCAN": 71.26, "RPBE": 71.21, "PBEsol": 71.19}, "shifts": [{"from": "the substrate's own line", "eV": {"r²SCAN": 0.2, "RPBE": 0.15, "PBEsol": 0.12}, "initial-state_part_in_r²SCAN_eV": -0.17, "final-state_part_in_r²SCAN_eV": 0.37}], "in_r²SCAN": {"bader_charge_without_and_with_the_hole_e": [0.05, 0.11], "range_of_the_like_atoms'_initial-state_shifts_from_this_one_eV": [-0.12, 0.07], "correction_for_the_hole's_images_already_included_eV": 0.0}}, {"line": "Pt 4f7/2", "atom": "Pt12", "which_is": "surface Pt bonded to 9 Pt, and to C of the species", "atoms_like_it_with_itself": 1, "bond_lengths_ang": {"Pt": "2.77 to 2.91", "species C": [1.84]}, "height_over_the_clean_face's_outermost_heavy_atom_ang": 0.2, "binding_energy_eV": {"r²SCAN": 72.33, "RPBE": 72.22, "PBEsol": 72.18}, "shifts": [{"from": "the substrate's own line", "eV": {"r²SCAN": 1.27, "RPBE": 1.16, "PBEsol": 1.12}, "initial-state_part_in_r²SCAN_eV": 0.85, "final-state_part_in_r²SCAN_eV": 0.42}], "in_r²SCAN": {"bader_charge_without_and_with_the_hole_e": [0.1, 0.12], "correction_for_the_hole's_images_already_included_eV": 0.0}}], "agreement_of_the_functionals": {"shifts_whose_sign_they_agree_on": 12, "shifts_whose_sign_they_disagree_on": 0, "their_mean_span": "0.15 eV, or 10% of the shifts' mean size"}, "clean_face's_top_atoms'_binding_energies_in_r²SCAN_eV": ["Pt bonded to 9 Pt, 0.0 Å deep: 70.72", "Pt bonded to 12 Pt, 2.3 Å deep: 71.01"], "structure": {"about": "In Å, with z along the outward normal. The atoms with lines are numbered, and the rest of the species and the slab's nearest atoms follow.", "cell_ang": [[11.102, 0.0, 0.0], [-5.551, 9.615, 0.0], [0.0, 0.0, 23.0]], "atoms": ["Mo1 0.00 0.00 0.00", "C2 2.62 -0.60 -0.78", "O3 2.29 -0.44 0.39", "C4 3.02 2.75 -0.14", "C5 -1.97 0.07 0.28", "O6 -0.28 -3.03 0.95", "O7 -0.18 0.10 3.19", "C8 -0.09 0.05 2.06", "O9 3.21 2.81 0.98", "Pt10 -1.65 0.18 -2.05", "Pt11 2.71 -2.29 -1.93", "Pt12 2.69 2.65 -1.95", "C -0.01 2.12 0.32", "O -0.06 3.02 1.05", "C -0.16 -2.10 0.27", "O -3.03 0.09 0.74", "Pt 4.11 0.16 -1.94", "Pt 1.33 0.16 -2.25", "Pt -0.13 -2.22 -1.86", "Pt -0.15 2.50 -1.80", "Pt -4.34 0.18 -2.11", "Pt 1.30 -4.62 -2.09", "Pt 4.07 -4.65 -2.07", "Pt -2.91 2.61 -2.11", "Pt -2.93 -2.25 -2.12", "Pt -2.87 0.99 -4.38", "Pt 5.47 -2.26 -2.10", "Pt 1.24 5.00 -2.09", "Pt 4.08 5.04 -2.11", "Pt -1.47 -1.41 -4.34", "Pt 1.29 3.36 -4.27", "Pt 5.49 2.61 -2.12", "Pt 2.70 -3.79 -4.35", "Pt 4.06 3.43 -4.37", "Pt -0.11 1.00 -4.36", "Pt 4.05 -1.39 -4.36", "Pt 2.70 1.05 -4.38", "Pt 1.30 -1.43 -4.38"]}, "run_times": ["the ground state of a slab in VASP, in PBEsol and then RPBE and then r²SCAN (77 atoms): 3,849 s on 16 vCPUs (Intel Xeon).", "a core hole of a slab in VASP, in PBEsol and then RPBE and then r²SCAN, 12 runs (77 atoms): 1,938 to 4,951 s each on 16 vCPUs (AMD EPYC, Intel Xeon)."]}